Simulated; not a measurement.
{"material": "amorphous SiO₂/largely crystalline HfO₂ with an oxide layer of 75% P and 25% Dy", "family": "dipole layers between amorphous silica and largely crystalline hafnia", "design": {"dopant": "Dy", "codopant": "P", "share": 75}, "added_cations_1e14_per_cm2": {"Dy": 1.81, "P": 5.44}, "method": "Learned potentials made this structure. NEP89 quenched the two films, and PET-MAD relaxed them, and then, with every mass set to 25 u, melted the middle of the stack at 5000 K, held it at 3200 K for 4.5 ps, cooled it to 1400 K in 9 ps and then to 100 K, and relaxed it. r²SCAN in our DFT code at 500 eV (PAW, Γ point, dipole correction) then relaxed it for up to 12 steps, towards 0.12 eV/Å. Atoms tagged 0 stayed where the potentials put them, and those tagged 2 moved as one body. The undoped stacks' and crystalline oxides' values were calculated beforehand in our DFT code, with the same PAW files. A threshold shift is the vacuum step of a blank, which is the same stack with a layer of HfO₂, less this stack's. The learned potential is poor for open 4f shells, so it melted Y in place of Dy, and only the DFT relaxation tells the two apart. There Dy is trivalent, with its 4f electrons held in the core, so their levels are left out of the gap. In trials with P alone, no chain of bonds joined the silica to the hafnia in 3 of 16 cells. The shift of such a cell is that of two separate faces with the oxide between them, and not of a bonded gate stack.", "check_against_measurements": "This method missed its check: for six elements, differences between mean shifts were 0.32 V off, where 0.25 was allowed and predicting no change gives 0.44. That supports a large change's direction, and not its size. The other quantities are unchecked. Measured with Dy alone, in other stacks: about −0.25 V from a 1 nm cap, of which an unknown share reached the interface (Van Elshocht et al., Journal of Vacuum Science and Technology B 27, 209, 2009). No measured shift was compared for P.", "limits": "There is no silicon channel, gate metal or fixed charge, and the layer was put at the interface by hand. The potentials have no explicit long-range electrostatics. PET-MAD's energies favour large dipoles more than r²SCAN's do, so it probably exaggerates differences between layers. The slab's free faces can set its gap. The melt's height is fixed by an assumed volume for each oxide, which the added thickness mostly repeats.", "note": "This is one small glass. Its step scatters from glass to glass by 0.6 to 1.2 V, depending on the layer, so only the mean of many is a prediction. A state's shares are as our DFT code divides it among the atoms, and another division would give other shares.", "caution": "Some of these results are doubtful; see the notes after them.", "zero_of_the_shifts": "The blank only adds HfO₂ to HfO₂, which should shift nothing, yet its vacuum step lies 0.26 ± 0.05 V from that of the stack with no layer, for an unknown cause. So the zero of these shifts is unsure by about that much, and those from the blank were mostly more negative than the measured ones.", "threshold_shift_of_all_cells_V": {"mean": -0.463, "standard_error": 0.103, "cells": 126, "mean_from_the_stack_with_no_layer": -0.189}, "r2SCAN": {"vacuum_step_hafnia_less_silica_eV": -1.156, "slab_gap_eV": 4.448, "highest_filled_state_shares": {"O": 0.96, "Si": 0.0, "Hf": 0.04, "Dy": 0.0, "P": 0.0}, "lowest_empty_state_shares": {"O": 0.39, "Si": 0.0, "Hf": 0.61, "Dy": 0.0, "P": 0.0}, "threshold_shift_V": -0.504, "largest_force_left_eV_per_angstrom": 0.071, "dopants": {"Dy": {"effective_coordination_number": 6.18, "oxygen_bond_angstrom": 2.349, "share_of_its_oxygens_on_Si": 0.0, "share_of_its_oxygens_on_Hf": 0.42}, "P": {"effective_coordination_number": 3.94, "oxygen_bond_angstrom": 1.539, "share_of_its_oxygens_on_Si": 0.09, "share_of_its_oxygens_on_Hf": 0.57}}, "Si_O_Si_bridges": 47, "oxygens_on_one_Si": 2, "O_O_bonds": 0}, "structure_from_the_learned_potentials": {"cell_angstrom": [10.5, 10.5, 30.0], "elements": "O O O O O O Si O O O O Si O Si O O O O O O Si Si O O O Si O O Si Si O O Si O O O Si Si O O O Si O Si O Si O O O O O Si Si Si O O Si Si O Si O Si O Si O O O Si O O O Si O Hf Hf O O Hf O Hf Hf O O Hf O O Hf O O O O O Hf Hf Hf O O O O O O Hf O Hf O O O Hf O Hf O Hf Hf Hf O O Hf O O O O O O Hf O O O O O O O O Hf O O O Hf Hf O O Hf Hf O O Dy P P O O O O O O O O O O O O O O O O P Dy P P O O P", "tags": "01110010100100101010101110010100001011001011010001100111001001001101110112221122112222222111111122212222122211122111112121111222112112212122211111111111111111111111111111", "positions_angstrom": [[5.513, 0.102, 5.452], [9.745, 0.671, 9.808], [10.476, 6.411, 12.079], [6.228, 6.904, 10.127], [1.048, 9.253, 6.216], [4.401, 6.578, 8.341], [4.328, 3.41, 9.564], [0.268, 1.223, 5.411], [5.663, 0.543, 12.408], [9.171, 1.807, 7.397], [7.974, 6.078, 5.283], [4.65, 1.716, 12.025], [6.774, 4.021, 6.262], [9.333, 6.546, 8.025], [8.214, 0.141, 11.937], [2.059, 8.61, 8.53], [9.659, 8.776, 11.015], [5.366, 3.629, 8.343], [9.397, 6.583, 9.63], [2.837, 3.448, 8.903], [5.133, 7.667, 9.243], [8.251, 4.642, 6.062], [4.409, 4.575, 10.716], [8.086, 6.76, 11.939], [9.786, 4.021, 17.796], [6.03, 10.327, 8.466], [4.247, 4.987, 6.299], [6.48, 10.476, 10.002], [10.263, 1.562, 8.55], [2.529, 8.78, 10.026], [8.074, 7.434, 7.47], [4.642, 2.486, 6.044], [9.298, 1.867, 5.777], [9.106, 3.44, 5.34], [0.413, 0.388, 12.179], [2.879, 0.58, 5.951], [6.703, 10.146, 11.59], [1.443, 6.288, 11.457], [4.71, 0.629, 7.926], [7.489, 8.835, 5.356], [3.18, 1.214, 12.577], [4.408, 0.924, 6.336], [1.608, 7.643, 10.65], [1.873, 0.918, 11.634], [7.22, 0.104, 7.413], [4.824, 4.556, 12.291], [5.75, 8.758, 8.229], [9.016, 5.047, 7.451], [2.831, 7.26, 6.395], [1.622, 2.378, 11.014], [2.296, 10.267, 10.574], [1.318, 0.357, 6.332], [1.547, 7.996, 7.122], [1.517, 3.494, 9.863], [3.57, 4.559, 13.368], [1.51, 4.95, 10.571], [7.268, 7.373, 6.037], [4.265, 6.544, 6.719], [6.352, 8.627, 12.039], [5.257, 3.793, 6.73], [1.049, 0.831, 7.869], [6.54, 7.047, 11.708], [5.643, 7.14, 6.076], [7.098, 10.354, 5.801], [4.545, 2.027, 10.415], [4.092, 8.423, 10.231], [0.276, 7.023, 7.405], [9.657, 10.383, 11.237], [5.757, 5.861, 12.506], [0.208, 3.068, 9.028], [8.124, 0.929, 5.139], [9.404, 7.18, 11.139], [8.88, 10.278, 16.754], [0.438, 1.883, 24.43], [0.439, 7.138, 24.428], [5.691, 3.036, 24.852], [8.966, 4.703, 21.156], [8.943, 3.453, 19.62], [9.192, 8.287, 24.853], [9.19, 9.723, 23.324], [0.303, 0.9, 20.785], [9.298, 9.961, 20.961], [2.184, 8.285, 24.854], [7.438, 7.139, 24.433], [7.438, 0.633, 22.844], [3.938, 0.633, 22.842], [2.189, 4.472, 23.331], [5.689, 8.287, 24.861], [9.189, 5.845, 24.802], [5.659, 4.788, 21.192], [0.827, 7.777, 19.858], [2.445, 4.834, 21.008], [5.565, 8.78, 19.44], [0.335, 10.378, 16.826], [7.387, 0.796, 20.67], [8.403, 7.547, 20.304], [7.442, 3.36, 23.037], [3.939, 5.885, 22.846], [0.442, 5.876, 22.849], [7.104, 10.112, 18.917], [0.44, 3.35, 23.039], [3.938, 7.136, 24.433], [5.686, 0.595, 24.798], [2.188, 9.72, 23.323], [9.03, 1.972, 21.086], [0.439, 8.6, 23.03], [2.191, 5.843, 24.803], [5.69, 4.476, 23.327], [7.58, 5.035, 18.953], [4.153, 0.976, 20.845], [8.388, 2.54, 16.296], [5.688, 9.724, 23.329], [9.192, 4.474, 23.33], [7.374, 6.028, 20.843], [5.752, 7.311, 20.855], [4.408, 5.411, 18.642], [7.484, 0.965, 17.263], [5.758, 9.931, 21.205], [2.187, 3.032, 24.86], [4.151, 4.587, 16.326], [3.939, 3.358, 23.042], [3.659, 7.714, 19.608], [2.391, 1.978, 20.763], [4.158, 6.019, 20.721], [7.684, 2.072, 18.922], [9.188, 0.593, 24.797], [3.94, 8.607, 23.044], [0.438, 0.626, 22.845], [2.574, 6.565, 12.577], [0.287, 2.618, 19.559], [7.438, 5.886, 22.849], [5.781, 1.986, 20.761], [9.694, 8.49, 19.203], [9.189, 3.035, 24.857], [5.687, 5.845, 24.801], [4.081, 10.25, 19.316], [7.439, 1.889, 24.426], [2.257, 9.086, 19.332], [7.438, 8.607, 23.042], [2.187, 0.59, 24.795], [3.938, 1.885, 24.427], [1.998, 3.532, 19.64], [2.078, 9.979, 21.126], [0.248, 8.396, 17.328], [5.181, 6.644, 16.34], [5.364, 9.487, 15.963], [7.648, 6.118, 17.809], [5.906, 0.404, 16.114], [2.081, 4.883, 17.863], [7.153, 5.581, 16.492], [3.574, 3.066, 18.389], [5.017, 8.85, 17.322], [1.783, 5.724, 14.793], [5.348, 3.064, 12.63], [2.452, 9.999, 17.333], [6.166, 8.484, 15.208], [10.201, 4.244, 15.466], [9.061, 6.713, 17.771], [1.43, 9.562, 15.201], [3.909, 9.64, 15.28], [2.728, 7.66, 16.462], [0.269, 1.972, 16.583], [4.127, 6.72, 14.46], [2.623, 9.113, 16.052], [0.595, 6.138, 16.603], [9.794, 3.19, 16.46], [3.617, 4.463, 17.711], [6.619, 7.195, 18.251], [0.419, 10.398, 18.948], [2.99, 5.907, 13.931]]}, "structure_after_r2SCAN": {"cell_angstrom": [10.5, 10.5, 30.0], "elements": "O O O O O O Si O O O O Si O Si O O O O O O Si Si O O O Si O O Si Si O O Si O O O Si Si O O O Si O Si O Si O O O O O Si Si Si O O Si Si O Si O Si O Si O O O Si O O O Si O Hf Hf O O Hf O Hf Hf O O Hf O O Hf O O O O O Hf Hf Hf O O O O O O Hf O Hf O O O Hf O Hf O Hf Hf Hf O O Hf O O O O O O Hf O O O O O O O O Hf O O O Hf Hf O O Hf Hf O O Dy P P O O O O O O O O O O O O O O O O P Dy P P O O P", "tags": "01110010100100101010101110010100001011001011010001100111001001001101110112221122112222222111111122212222122211122111112121111222112112212122211111111111111111111111111111", "positions_angstrom": [[5.513, 0.102, 5.452], [9.741, 0.671, 9.8], [10.492, 6.429, 12.079], [6.238, 6.907, 10.124], [1.048, 9.253, 6.216], [4.401, 6.578, 8.341], [4.327, 3.424, 9.576], [0.268, 1.223, 5.411], [5.686, 0.567, 12.398], [9.171, 1.807, 7.397], [7.974, 6.078, 5.283], [4.65, 1.725, 12.032], [6.774, 4.021, 6.262], [9.333, 6.546, 8.025], [8.232, 0.121, 11.933], [2.059, 8.61, 8.53], [9.688, 8.771, 10.968], [5.366, 3.629, 8.343], [9.406, 6.559, 9.627], [2.837, 3.448, 8.903], [5.139, 7.667, 9.242], [8.251, 4.642, 6.062], [4.392, 4.579, 10.752], [8.101, 6.78, 11.929], [9.938, 4.111, 18.163], [6.03, 10.327, 8.466], [4.247, 4.987, 6.299], [6.492, 10.48, 9.997], [10.263, 1.562, 8.55], [2.547, 8.778, 10.025], [8.074, 7.434, 7.47], [4.642, 2.486, 6.044], [9.298, 1.867, 5.777], [9.106, 3.44, 5.34], [0.426, 0.37, 12.159], [2.879, 0.58, 5.951], [6.714, 10.155, 11.584], [1.486, 6.288, 11.53], [4.71, 0.629, 7.926], [7.489, 8.835, 5.356], [3.188, 1.197, 12.573], [4.408, 0.924, 6.336], [1.688, 7.621, 10.693], [1.886, 0.908, 11.625], [7.22, 0.104, 7.413], [4.818, 4.577, 12.332], [5.75, 8.758, 8.229], [9.016, 5.047, 7.451], [2.831, 7.26, 6.395], [1.637, 2.371, 11.019], [2.306, 10.271, 10.549], [1.318, 0.357, 6.332], [1.547, 7.996, 7.122], [1.524, 3.499, 9.883], [3.624, 4.625, 13.476], [1.539, 4.941, 10.636], [7.268, 7.373, 6.037], [4.265, 6.544, 6.719], [6.357, 8.637, 12.037], [5.257, 3.793, 6.73], [1.049, 0.831, 7.869], [6.553, 7.059, 11.703], [5.643, 7.14, 6.076], [7.098, 10.354, 5.801], [4.552, 2.043, 10.423], [4.113, 8.44, 10.225], [0.276, 7.023, 7.405], [9.669, 10.372, 11.223], [5.766, 5.882, 12.509], [0.214, 3.067, 9.044], [8.124, 0.929, 5.139], [9.424, 7.18, 11.126], [8.998, 10.455, 17.157], [0.597, 1.948, 24.759], [0.598, 7.203, 24.757], [5.85, 3.102, 25.18], [9.115, 4.789, 21.489], [9.078, 3.539, 19.964], [9.352, 8.353, 25.182], [9.349, 9.788, 23.653], [0.446, 0.978, 21.112], [9.455, 10.033, 21.269], [2.343, 8.351, 25.183], [7.597, 7.205, 24.762], [7.597, 0.699, 23.172], [4.097, 0.699, 23.17], [2.348, 4.538, 23.66], [5.848, 8.353, 25.19], [9.348, 5.911, 25.131], [5.826, 4.871, 21.515], [0.952, 7.853, 20.06], [2.611, 4.887, 21.333], [5.721, 8.847, 19.747], [0.452, 10.518, 17.141], [7.531, 0.867, 20.998], [8.508, 7.652, 20.556], [7.601, 3.425, 23.366], [4.098, 5.95, 23.175], [0.601, 5.942, 23.178], [7.228, 10.203, 19.231], [0.599, 3.416, 23.368], [4.097, 7.201, 24.762], [5.845, 0.661, 25.127], [2.347, 9.786, 23.652], [9.166, 2.042, 21.424], [0.598, 8.666, 23.359], [2.35, 5.909, 25.132], [5.849, 4.542, 23.656], [7.709, 5.139, 19.271], [4.302, 1.03, 21.171], [8.495, 2.685, 16.65], [5.847, 9.79, 23.658], [9.352, 4.54, 23.659], [7.533, 6.121, 21.172], [5.904, 7.382, 21.164], [4.538, 5.505, 18.954], [7.572, 1.111, 17.598], [5.911, 9.988, 21.53], [2.346, 3.098, 25.188], [4.222, 4.769, 16.601], [4.098, 3.424, 23.371], [3.793, 7.795, 19.966], [2.573, 2.061, 21.012], [4.315, 6.089, 21.05], [7.814, 2.164, 19.273], [9.347, 0.658, 25.126], [4.099, 8.673, 23.373], [0.597, 0.692, 23.174], [2.553, 6.588, 12.717], [0.427, 2.716, 19.942], [7.597, 5.952, 23.178], [5.921, 2.047, 21.102], [9.809, 8.588, 19.454], [9.348, 3.101, 25.185], [5.846, 5.911, 25.13], [4.238, 10.325, 19.624], [7.598, 1.955, 24.755], [2.413, 9.175, 19.663], [7.597, 8.673, 23.371], [2.346, 0.656, 25.124], [4.097, 1.951, 24.756], [2.133, 3.627, 19.936], [2.228, 10.054, 21.454], [0.292, 8.525, 17.542], [5.307, 6.752, 16.529], [5.452, 9.598, 16.271], [7.749, 6.206, 18.109], [5.998, 0.506, 16.457], [2.197, 5.064, 18.179], [7.229, 5.648, 16.803], [3.654, 3.189, 18.603], [5.108, 8.908, 17.603], [1.886, 5.786, 14.989], [5.32, 3.074, 12.663], [2.565, 10.051, 17.651], [6.244, 8.622, 15.464], [10.285, 4.399, 15.824], [9.165, 6.79, 18.034], [1.541, 9.74, 15.493], [4.005, 9.772, 15.584], [2.798, 7.755, 16.657], [0.386, 2.11, 16.884], [4.208, 6.776, 14.592], [2.712, 9.231, 16.33], [0.743, 6.279, 16.86], [9.906, 3.324, 16.807], [3.718, 4.615, 17.998], [6.725, 7.295, 18.515], [0.573, 10.491, 19.256], [3.054, 5.97, 14.075]]}, "notes_on_the_results": {"known_limit": "Where our DFT code holds a lanthanide's 4f shell in the core, it uses pslibrary's PAW files with an added f projector. That projector was set by agreement with VASP, so a repeat in VASP isn't wholly independent. "}, "run_times": ["melt and quench of 2 cells with the learned potential PET-MAD, 64 runs (170 atoms): 3,767 to 6,128 s each on 4 vCPUs (AMD EPYC).", "r²SCAN relaxation in our DFT code, 128 runs (170 atoms): 126 to 942 s each on 16 vCPUs (AMD EPYC, Intel Xeon).", "HSE06 single point in our DFT code, 4 runs (170 atoms): 458 to 932 s each on 16 vCPUs (AMD EPYC, Intel Xeon)."]}